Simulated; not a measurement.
{"formula": "SiS2", "space_group": "I-42d", "property": "surface energy and band edges", "of": {"face": "(1 1 0)", "termination": "S, with Si at 0.13 Å beneath it as cut"}, "method": {"name": "r²SCAN on a slab, with HSE06 for the band edges that are marked so", "program": "dft", "known_error": "In our tests on ten faces, ionisation energies were on average 0.4 eV off in HSE06 and 0.8 in r²SCAN, and up to 1.1 and 1.7 too low (MgO), and seven faces' affinities 0.3 and 0.4 eV off on average, and up to 0.9 and 1.2; the surface energy is untested."}, "notes": ["The band edges are the crystal's own, and leave out the face's states in the gap.", "The cut breaks 5.9 Si–S (2.14 Å) bonds per nm², for the two new faces together.", "The slab is bare and stoichiometric. A learned potential (PET-OMat) chose its cut and starting positions, from which r²SCAN relaxed it, with its middle held. A reconstruction may have been missed.", "The remaining notes are on the crystal's structure and ground state.", "The measured crystal that matches it was made under high pressure, and may be only metastable at normal pressure.", "A real form can lie above another if it is made at high pressure or temperature. DFT can also misrank two forms, as r²SCAN puts rutile above anatase, and hcp Co above bcc.", "The gap in r²SCAN is typically 20 to 30% too narrow, by our tests."], "caution": "The crystal's structure or ground state is in some doubt; see the notes after the results.", "structure": {"cell": {"a": 5.553, "c": 8.7}, "sites": [["Si", "4a", 0, 0, 0], ["S", "8d", 0.2177, 0.25, 0.125]], "relaxed_in": "r²SCAN", "starting_structure": "a measured one from the Crystallography Open Database", "slab": {"atoms": 36, "thickness_A": 23.6, "surface_cell": {"a": 5.86, "b": 5.86, "gamma": 95.9}}}, "values": {"surface_energy_J_per_m2": 0.67, "ionisation_energy_eV": 7.63, "electron_affinity_eV": 4.1, "ionisation_energy_hse06_eV": 8.1, "electron_affinity_hse06_eV": 3.9, "gap_at_face_eV": 2.82, "filled_surface_states_above_valence_top_eV": 0.6, "empty_surface_states_below_conduction_bottom_eV": 0.11, "tensile_surface_stress_averaged_over_directions_N_per_m": 0.1, "outer_atoms_move_out_from_slab_middle_A": {"S": 0.69}}, "ground_state": {"method": "r²SCAN", "program": "dft", "energy_above_hull_meV_per_atom": 22, "magnetic_order": "none"}, "notes_on_the_results": {"notes": ["The remaining notes are on the crystal's structure and ground state.", "The crystal lies 22 meV per atom above another structure of this formula, one built by analogy with a form of GeS₂, in space group P2_1/c, whose strongest bonds, judged by their lengths, form layers."]}, "run_times": {"this_property": ["The learned potential PET-OMat, first guess at the structure, which DFT may not use (6 atoms): 8 s on 4 vCPUs (Intel Xeon).", "The learned potential PET-OMat, screening and relaxations of candidate slabs, 3 runs (at most 128 atoms): from 39 s (1 face) to 6.8 min (13 faces) on 16 vCPUs (Intel Xeon), summing to 8.5 min.", "r²SCAN relaxation in a fixed cell, 6 runs (cell with vacuum): from 13 s (36 atoms, 9 k-points, 2 steps) to 91 s (84 atoms, 6 k-points, 10 steps) on 16 vCPUs (AMD EPYC), summing to 3.9 min.", "r²SCAN single point, 8 runs: from 6 s (6 atoms, 108 k-points) to 67 s (6 atoms, 1,610 k-points) on 4 vCPUs (AMD EPYC), summing to 3.2 min.", "r²SCAN single point, 11 runs: from 16 s (60 atoms, 4 k-points, cell with vacuum) to 2.9 min (84 atoms, 35 k-points, cell with vacuum) on 16 vCPUs (AMD EPYC), summing to 8.6 min.", "r²SCAN single point with band energies, 3 runs (cell with vacuum): from 58 s (36 atoms, 16 k-points, bands at 38 k-points) to 79 s (84 atoms, 6 k-points, bands at 17 k-points) on 16 vCPUs (AMD EPYC), summing to 3.4 min.", "r²SCAN single point with band energies (6 atoms, 75 k-points, bands at 1 k-point): 4 s on 4 vCPUs (AMD EPYC).", "HSE06 single point with band energies (6 atoms, 75 k-points, bands at 2 k-points): 11 s on 16 vCPUs (AMD EPYC).", "HSE06 single point, 3 runs (cell with vacuum): from 2.0 min (24 atoms, 9 k-points) to 13 min (60 atoms, 4 k-points) on 16 vCPUs, summing to 23 min.", "Together these used 13 vCPU-hours.", "These runs were for 4 cuts of its faces together."]}}